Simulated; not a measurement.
{"formula": "K3Sc3HfTe8", "space_group": "R-3m", "property": "relaxed structure and formation energy", "method": {"name": "r²SCAN+rVV10", "program": "dft"}, "notes": ["A learned potential took the relaxation's first steps, and DFT finished it. No distortion of lower symmetry was looked for, except any that an order of spins or orbitals brings, so the crystal may be unstable against one.", "The values with spin–orbit coupling rest on a further run, with no atom moved. All the others leave it out.", "The hull is built from a list of measured and predicted phases of these elements, in the same method. Most of those were relaxed by a learned potential and then loosely by DFT, which in a few left the potential's cell as it was.", "In our tests the cohesive energies of 22 transition metals missed by 0.4 eV per atom on average, and a compound carries its elements' errors in proportion.", "A label such as Te1 counts that element's sites, in the structure's order.", "The formation energy is relative to bcc K, hcp Sc (ferromagnetic in r²SCAN+rVV10, unlike the real metal; the moments lower that metal by about 40 meV per Sc atom), hcp Hf and trigonal Te.", "Our list of phases has no other structure of this formula, so none was compared.", "Without spin–orbit coupling, a narrow gap in r²SCAN+rVV10 of a compound of Sb, Te, Hg or Tl can be too wide as well as too narrow.", "With spin–orbit coupling a gap in r²SCAN+rVV10 is usually too narrow, so it needn't be nearer the real one than the gap without."], "values": {"formation_energy_eV_per_atom": -1.378, "energy_above_hull_meV_per_atom": 6, "cohesive_energy_eV_per_atom": 4.19, "band_gap_eV": 0.77, "gap_is_direct": true, "least_direct_gap_eV": 0.77, "density_g_per_cm3": 4.81, "volume_Å3_per_atom": 33.43, "magnetic_order": "none", "formation_energy_with_spin_orbit_eV_per_atom": -1.37, "band_gap_with_spin_orbit_eV": 0.45, "least_direct_gap_with_spin_orbit_eV": 0.45, "dimensions_of_bonding": 3, "is_polar": false, "nearest_neighbours_Å": {"Hf–Te": 2.92, "Sc–Te": 2.93, "K–Te": 3.45}, "neighbours": {"K": "6 Te (4 at 3.45 and 2 at 3.46 Å)", "Sc": "6 Te at 2.93 Å [ScTe₆ octahedron]", "Hf": "6 Te at 2.92 Å [HfTe₆ octahedron]", "Te1": "3 Sc at 2.93 Å and 3 K at 3.46 Å", "Te2": "1 Hf at 2.92 Å, 2 Sc at 2.93 Å and 2 K at 3.45 Å"}, "lowest_mixture_of_other_formulas": [{"formula": "KScTe2", "space_group": "R-3m", "share_of_atoms": 0.8, "formation_energy_eV_per_atom": -1.485, "structure_is_by_analogy": true}, {"formula": "HfTe2", "space_group": "P-3m1", "share_of_atoms": 0.2, "formation_energy_eV_per_atom": -0.981, "structure_is_from": "the Materials Project"}], "energy_above_that_mixture_meV_per_atom": 6}, "structure": {"cell": {"a": 8.39, "c": 24.676}, "sites": [["K", "9d", 0.5, 0, 0.5], ["Sc", "9e", 0.5, 0, 0], ["Hf", "3a", 0, 0, 0], ["Te", "6c", 0, 0, 0.2666], ["Te", "18h", 0.1659, 0.8341, 0.0667]], "relaxed_in": "r²SCAN+rVV10", "before_relaxation": {"source": "a calculated one from the Alexandria database", "space_group": "R-3m", "cell": {"a": 8.438, "c": 25.19}, "sites": [["K", "9d", 0.5, 0, 0.5], ["Sc", "9e", 0.5, 0, 0], ["Hf", "3a", 0, 0, 0], ["Te", "6c", 0, 0, 0.2674], ["Te", "18h", 0.1656, 0.8344, 0.0656]]}}, "notes_on_the_results": {"notes": ["Through its 6 Te, Sc shares edges with 4 Sc and 2 Hf. Through its 6 Te, Hf shares edges with 6 Sc. That count leaves out K.", "The relaxed crystal is itself among the listed phases, one from Alexandria.", "No moments survive from a start with parallel spins.", "The band gap is direct, at Γ."], "on_the_method": {"known_error": "On compounds with a large volume per atom in our tests, it missed measured formation enthalpies by 0.06 eV per atom and volumes by 1.7% on average. Its competing phases and elements may have used any of our builds. Put on one zero, their energies agreed within 0.13 meV per atom in nine of ten, but about one magnetic run in fifty ended in another state."}}, "run_times": {"relaxation_and_ground_state": ["The learned potential PET-MAD, first guess at the structure, which DFT may not use (15 atoms): 14 s on 4 vCPUs (Intel Xeon).", "r²SCAN+rVV10 single point, 2 runs (15 atoms, 25 k-points): 17 s and 26 s (spin-polarised) on 4 vCPUs (Intel Xeon).", "r²SCAN+rVV10 single point, 2 runs (15 atoms): 11 s (108 k-points) and 15 s (128 k-points) on 16 vCPUs (Intel Xeon).", "r²SCAN+rVV10 relaxation (15 atoms, 50 k-points, 5 steps): 16 s on 16 vCPUs (Intel Xeon).", "r²SCAN+rVV10 single point with band energies (15 atoms, 4×4×4 k-mesh, bands at 48 k-points): 25 s on 16 vCPUs (Intel Xeon).", "r²SCAN+rVV10 single point with band energies (15 atoms, 4×4×4 k-mesh, bands at 3 k-points): 24 s on 4 vCPUs (Intel Xeon).", "r²SCAN+rVV10+SOC single point with band energies, 2 runs (15 atoms, 25 k-points): 18 s (bands at 9 k-points) and 27 s (with a search for the band edges over many further k-points) on 16 vCPUs (Intel Xeon).", "Together these used 35 vCPU-minutes."]}}